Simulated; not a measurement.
{"formula": "Pd3GaSb", "space_group": "P2_1/m", "property": "Bader charges", "method": {"name": "r²SCAN, with Bader's analysis of the density", "program": "our DFT code", "known_error": "In our tests on over 100 crystals, our DFT code's and VASP's mean charges of an element differed by 0.01 e in the median, and by about 0.3 e at most, in perchlorates, where our DFT code's match a calculation with all the electrons."}, "notes": ["Sites are numbered by element in the order of the structure's list, and are given only where an element's atoms differ by 0.05 e or more.", "A Bader charge is not an oxidation state: in a salt it's usually smaller, and in an alloy it also counts how the atoms share the space.", "Our own script averages the atoms' charges, and gives any maximum of the density on a bond between two like atoms of a non-metal or metalloid to those atoms.", "Electrons between the atoms, as in an electride, count as an atom's unless the density has a maximum there.", "The values leave out spin–orbit coupling."], "values": {"mean_charges_e": {"Pd": -0.37, "Ga": 0.6, "Sb": 0.5}, "charges_of_unlike_sites_e": {"Pd1": -0.4, "Pd2": -0.42, "Pd3": -0.28}, "mean_basin_volumes_Å3": {"Pd": 17.9, "Ga": 14.0, "Sb": 19.8}}, "structure": {"cell": {"a": 6.489, "b": 3.73, "c": 7.688, "beta": 109.88}, "sites": [["Pd", "2e", 0.0354, 0.25, 0.1349], ["Pd", "2e", 0.3065, 0.25, 0.5035], ["Pd", "2e", 0.318, 0.25, 0.89], ["Ga", "2e", 0.853, 0.25, 0.363], ["Sb", "2e", 0.672, 0.25, 0.7972]], "relaxed_in": "r²SCAN", "starting_structure": "a calculated one from the Alexandria database"}, "ground_state": {"method": "r²SCAN", "program": "our DFT code", "energy_above_hull_meV_per_atom": 91, "magnetic_order": "none"}, "run_times": {"this_property": ["Our DFT code, r²SCAN single point with Bader charges (10 atoms, 490 k-points): 25 s on 16 vCPUs (Intel Xeon)."]}}